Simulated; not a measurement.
{"formula": "Na2LiNi3O6", "space_group": "P-1", "property": "magnetic ground state among collinear orders", "method": {"name": "r²SCAN+U (U = 2.4 eV on Ni)", "program": "dft", "known_error": "On oxides and halides with a U in our tests, it told rightly whether a magnet has a net moment or is an antiferromagnet in 158 of 184, missed measured ordered moments by 0.3 μB on average, and gave an order to 10 of 11 that really have none. Its competing phases and elements may have used any of our builds. Put on one zero, their energies agreed within 0.13 meV per atom in nine of ten, but about one magnetic run in fifty ended in another state."}, "notes": ["The moments are spins alone, and a site's is that within a sphere whose radius is about 0.4 of its atom's shortest bond.", "A label such as Ni1 counts that element's sites, in the structure's order.", "In our tests on oxides, the gap in r²SCAN with a U missed measured ones by 0.5 eV on average, and was about as often too wide as too narrow."], "caution": "Some of these results are doubtful; see the notes after them.", "structure": {"cell": {"a": 2.987, "b": 6.116, "c": 6.637, "alpha": 72.23, "beta": 77.99, "gamma": 86.25}, "sites": [["Na", "2i", 0.3336, 0.6688, 0.3314], ["Li", "1a", 0, 0, 0], ["Ni", "1c", 0, 0.5, 0], ["Ni", "2i", 0.3308, 0.1635, 0.3322], ["O", "2i", 0.1266, 0.6068, 0.6965], ["O", "2i", 0.2045, 0.0607, 0.6435], ["O", "2i", 0.4534, 0.2598, 0.0262]], "relaxed_in": "r²SCAN+U (U = 2.4 eV on Ni)", "starting_structure": "a calculated one from the Materials Project"}, "values": {"magnetic_order": "antiferromagnetic", "kind_of_order_is_decided_in_this_method": true, "net_moment_μB_per_formula_unit": 0.0, "site_moments_μB": {"Ni1": [1.0, -1.0], "Ni2": [0.98, -0.98], "O1": [0.17, -0.17], "O2": [0.16, -0.16], "O3": [0.15, -0.15]}, "list_of_orders": [{"order": "the ground state's order (spins opposed in none of the Ni2–Ni2 pairs at 2.82 Å, none of the Ni1–Ni2 pairs at 2.82 Å, all of the Ni2–Ni2 pairs at 2.97 Å, none at 5.25 Å and all at 5.27 Å)", "energy_meV_per_magnetic_atom": -4.0}, {"order": "spins opposed in none of the Ni2–Ni2 pairs at 2.82 Å, none of the Ni1–Ni2 pairs at 2.82 Å, all of the Ni2–Ni2 pairs at 2.97 Å, none at 5.25 Å and none at 5.27 Å", "energy_meV_per_magnetic_atom": -3.3}, {"order": "spins opposed in all of the Ni2–Ni2 pairs at 2.82 Å, none of the Ni1–Ni2 pairs at 2.82 Å, none of the Ni2–Ni2 pairs at 2.97 Å, all at 5.25 Å and all at 5.27 Å", "energy_meV_per_magnetic_atom": -1.8}, {"order": "parallel spins", "energy_meV_per_magnetic_atom": 0}]}, "ground_state": {"method": "r²SCAN+U", "program": "dft", "energy_above_hull_meV_per_atom": 20}, "notes_on_the_results": {"notes": ["By their coarse meshes of k-points, the list's energies can be several meV off.", "Spins are parallel out to 2.82 Å, and opposed in all of the Ni2–Ni2 pairs at 2.97 Å and in all of the Ni1–Ni1 pairs at 2.99 Å. The spins form alternating (1 0 −1) layers, 2.5 Å apart.", "This is the lowest state found from 18 collinear starts. The list's distances and energies, per Ni, are from rougher runs with fewer k-points, on the structure relaxed from parallel spins. With the full k-points, and relaxed only where that promised a gain, this state lies 4.0 meV per Ni below parallel spins. Relaxing this order promised next to no gain, so its structure is the one to which the parallel start relaxed. The list leaves out further states, from −1.5 up.", "The electrons with a U may settle in several states, and this is the lowest that a search found in this cell."]}}